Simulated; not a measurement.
{"series": "recombinative desorption, as the cover of the other sites changes (reaction: H* + H* → H₂(g); crystal: Si; face: (001)-2×1; strain: strained by −1.5% in its plane; at neighbouring atoms of two dimers in one row (Si–H and Si–H))", "what_changes": "the cover of the other sites", "about": "These values are gathered from the members' own records, and the series may have further members that aren't given here. A pair of members is compared in the methods that have both. The methods disagree on it if two put it in opposite orders, each by more than any stated margin, and it's otherwise too close to tell if one is within that margin. Signs are counted likewise. A percentage is null where the mean size is within the margin. Agreement between methods doesn't show that they're right.", "quantities": [{"quantity": "the barrier from the lowest earlier minimum on the surface to the saddle, in eV", "methods_and_checks": ["Plane-wave PAW DFT on slabs in the DFT code, with no zero-point terms. A learned potential proposed the structures, r²SCAN+rVV10 converged them, and any other method is a single point on those. This sort of step missed our check against measurements. Against 6 measured barriers to the desorption of H₂ from Si, Ge and diamond, and of HCl and HBr from Ge, with zero-point terms added and the lowest of our mechanisms for each, r²SCAN+rVV10 was off by 0.33 eV on average (15% of their mean size), and too high in 4. On the same structures the error was 0.34 eV (15%) in HSE06-D3(BJ), 0.43 eV (19%) in rev-vdW-DF2, 0.49 eV (21%) in RPBE. Of 8 differences over 0.3 eV between those cases, r²SCAN+rVV10 had the right sign in 8, and was off by 0.63 eV (39%) on average. Most of the references rest on desorption peaks with an assumed prefactor, and are uncertain by about 15%. The largest misses, on diamond, are each for one mechanism. RPBE has no dispersion term, so can put a state that dispersion binds, as it does a large adsorbed molecule, far too high. The methods' agreement is therefore also counted without it."], "members": [{"member": "H", "r²SCAN+rVV10": 2.34, "HSE06-D3(BJ)": 2.31, "rev-vdW-DF2": 2.09, "RPBE": 2.12, "ωB97M-V": 2.83}, {"member": "none", "note": "Its own record lists a doubt.", "r²SCAN+rVV10": 2.13, "HSE06-D3(BJ)": 2.05, "rev-vdW-DF2": 1.72, "RPBE": 1.76}], "agreement": {"margin": 0.03, "all methods but RPBE": {"on_each_member's_sign": {"agree": 2, "disagree": 0}, "on_each_pair's_order": {"agree": 1, "disagree": 0}}, "all methods": {"on_each_member's_sign": {"agree": 2, "disagree": 0}, "on_each_pair's_order": {"agree": 1, "disagree": 0}}, "HSE06-D3(BJ) against r²SCAN+rVV10": {"on_each_member's_sign": {"agree": 2, "disagree": 0}, "on_each_pair's_order": {"agree": 1, "disagree": 0}, "mean_difference": -0.055, "mean_absolute_difference_as_percent_of_the_mean_size": 2.5, "mean_absolute_difference_in_changes_between_members_as_percent_of_their_mean_size": 23.8}, "rev-vdW-DF2 against r²SCAN+rVV10": {"on_each_member's_sign": {"agree": 2, "disagree": 0}, "on_each_pair's_order": {"agree": 1, "disagree": 0}, "mean_difference": -0.33, "mean_absolute_difference_as_percent_of_the_mean_size": 14.8, "mean_absolute_difference_in_changes_between_members_as_percent_of_their_mean_size": 76.2}, "RPBE against r²SCAN+rVV10": {"on_each_member's_sign": {"agree": 2, "disagree": 0}, "on_each_pair's_order": {"agree": 1, "disagree": 0}, "mean_difference": -0.295, "mean_absolute_difference_as_percent_of_the_mean_size": 13.2, "mean_absolute_difference_in_changes_between_members_as_percent_of_their_mean_size": 71.4}}}, {"quantity": "the largest rise on the whole way from the reactants to the products, any desorption included, in eV", "methods_and_checks": ["Plane-wave PAW DFT on slabs in the DFT code, with no zero-point terms. A learned potential proposed the structures, r²SCAN+rVV10 converged them, and any other method is a single point on those. This sort of step missed our check against measurements. Against 6 measured barriers to the desorption of H₂ from Si, Ge and diamond, and of HCl and HBr from Ge, with zero-point terms added and the lowest of our mechanisms for each, r²SCAN+rVV10 was off by 0.33 eV on average (15% of their mean size), and too high in 4. On the same structures the error was 0.34 eV (15%) in HSE06-D3(BJ), 0.43 eV (19%) in rev-vdW-DF2, 0.49 eV (21%) in RPBE. Of 8 differences over 0.3 eV between those cases, r²SCAN+rVV10 had the right sign in 8, and was off by 0.63 eV (39%) on average. Most of the references rest on desorption peaks with an assumed prefactor, and are uncertain by about 15%. The largest misses, on diamond, are each for one mechanism. RPBE has no dispersion term, so can put a state that dispersion binds, as it does a large adsorbed molecule, far too high. The methods' agreement is therefore also counted without it."], "members": [{"member": "H", "r²SCAN+rVV10": 2.34, "HSE06-D3(BJ)": 2.35, "rev-vdW-DF2": 2.26, "RPBE": 2.13, "ωB97M-V": 2.83}, {"member": "none", "note": "Its own record lists a doubt.", "r²SCAN+rVV10": 2.13, "HSE06-D3(BJ)": 2.05, "rev-vdW-DF2": 1.72, "RPBE": 1.76}], "agreement": {"margin": 0.03, "all methods but RPBE": {"on_each_member's_sign": {"agree": 2, "disagree": 0}, "on_each_pair's_order": {"agree": 1, "disagree": 0}}, "all methods": {"on_each_member's_sign": {"agree": 2, "disagree": 0}, "on_each_pair's_order": {"agree": 1, "disagree": 0}}, "HSE06-D3(BJ) against r²SCAN+rVV10": {"on_each_member's_sign": {"agree": 2, "disagree": 0}, "on_each_pair's_order": {"agree": 1, "disagree": 0}, "mean_difference": -0.035, "mean_absolute_difference_as_percent_of_the_mean_size": 2.0, "mean_absolute_difference_in_changes_between_members_as_percent_of_their_mean_size": 42.9}, "rev-vdW-DF2 against r²SCAN+rVV10": {"on_each_member's_sign": {"agree": 2, "disagree": 0}, "on_each_pair's_order": {"agree": 1, "disagree": 0}, "mean_difference": -0.245, "mean_absolute_difference_as_percent_of_the_mean_size": 11.0, "mean_absolute_difference_in_changes_between_members_as_percent_of_their_mean_size": 157.1}, "RPBE against r²SCAN+rVV10": {"on_each_member's_sign": {"agree": 2, "disagree": 0}, "on_each_pair's_order": {"agree": 1, "disagree": 0}, "mean_difference": -0.29, "mean_absolute_difference_as_percent_of_the_mean_size": 13.0, "mean_absolute_difference_in_changes_between_members_as_percent_of_their_mean_size": 76.2}}}, {"quantity": "the reaction energy, in eV", "methods_and_checks": ["Plane-wave PAW DFT on slabs in the DFT code, with no zero-point terms. A learned potential proposed the structures, r²SCAN+rVV10 converged them, and any other method is a single point on those. This sort of step missed our check against measurements. Against 6 measured barriers to the desorption of H₂ from Si, Ge and diamond, and of HCl and HBr from Ge, with zero-point terms added and the lowest of our mechanisms for each, r²SCAN+rVV10 was off by 0.33 eV on average (15% of their mean size), and too high in 4. On the same structures the error was 0.34 eV (15%) in HSE06-D3(BJ), 0.43 eV (19%) in rev-vdW-DF2, 0.49 eV (21%) in RPBE. Of 8 differences over 0.3 eV between those cases, r²SCAN+rVV10 had the right sign in 8, and was off by 0.63 eV (39%) on average. Most of the references rest on desorption peaks with an assumed prefactor, and are uncertain by about 15%. The largest misses, on diamond, are each for one mechanism. RPBE has no dispersion term, so can put a state that dispersion binds, as it does a large adsorbed molecule, far too high. The methods' agreement is therefore also counted without it."], "members": [{"member": "H", "r²SCAN+rVV10": 2.33, "HSE06-D3(BJ)": 2.35, "rev-vdW-DF2": 2.26, "RPBE": 2.11, "ωB97M-V": 2.74}, {"member": "none", "note": "Its own record lists a doubt.", "r²SCAN+rVV10": 1.89, "HSE06-D3(BJ)": 1.79, "rev-vdW-DF2": 1.43, "RPBE": 1.29}], "agreement": {"margin": 0.03, "all methods but RPBE": {"on_each_member's_sign": {"agree": 2, "disagree": 0}, "on_each_pair's_order": {"agree": 1, "disagree": 0}}, "all methods": {"on_each_member's_sign": {"agree": 2, "disagree": 0}, "on_each_pair's_order": {"agree": 1, "disagree": 0}}, "HSE06-D3(BJ) against r²SCAN+rVV10": {"on_each_member's_sign": {"agree": 2, "disagree": 0}, "on_each_pair's_order": {"agree": 1, "disagree": 0}, "mean_difference": -0.04, "mean_absolute_difference_as_percent_of_the_mean_size": 2.8, "mean_absolute_difference_in_changes_between_members_as_percent_of_their_mean_size": 27.3}, "rev-vdW-DF2 against r²SCAN+rVV10": {"on_each_member's_sign": {"agree": 2, "disagree": 0}, "on_each_pair's_order": {"agree": 1, "disagree": 0}, "mean_difference": -0.265, "mean_absolute_difference_as_percent_of_the_mean_size": 12.6, "mean_absolute_difference_in_changes_between_members_as_percent_of_their_mean_size": 88.6}, "RPBE against r²SCAN+rVV10": {"on_each_member's_sign": {"agree": 2, "disagree": 0}, "on_each_pair's_order": {"agree": 1, "disagree": 0}, "mean_difference": -0.41, "mean_absolute_difference_as_percent_of_the_mean_size": 19.4, "mean_absolute_difference_in_changes_between_members_as_percent_of_their_mean_size": 86.4}}}]}